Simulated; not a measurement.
{"title": "SiCl₄(g) → SiCl₃* + Cl*, at the two atoms of one dimer (bare Si and bare Si) on otherwise H-covered 3C-SiC(001)-2×1", "sort": "dissociative adsorption", "process": "epitaxy on 3C-SiC from the vapour, or its doping, pretreatment or contamination", "equation": "SiCl₄(g) → SiCl₃* + Cl*", "surface": "H-covered 3C-SiC(001)-2×1: rows of dimers, eight to a cell, on the face that ends in Si. Each dangling bond bears H, except at the reacting site. The site is the two atoms of one dimer (Si and Si), which are bare. What it costs to uncover a site isn't counted. In the equation, * marks a group on the surface.", "molecules": ["silicon tetrachloride"], "series": [{"series": "dissociative adsorption, as the crystal changes (reaction: SiCl₄(g) → SiCl₃* + Cl*; face: (001)-2×1; cover of the other sites: H; site: the two atoms of one dimer)", "what_changes": "the crystal", "here": "3C-SiC, at the two atoms of one dimer (bare Si and bare Si)"}, {"series": "dissociative adsorption, as the reaction changes (crystal: 3C-SiC; face: (001)-2×1; cover of the other sites: H; at the two atoms of one dimer (bare Si and bare Si))", "what_changes": "the reaction", "here": "SiCl₄(g) → SiCl₃* + Cl*"}], "method": {"slab": "The slab has 7 atomic layers, and was built at the bulk's r²SCAN+rVV10 lattice constants. Its lowest two layers are held, as is the underside's ending of H on dimers. The top's reconstruction and cover were chosen, and weren't tested against others. For this record DFT relaxed all but the 48 held atoms of the slab's 142 (Si₆₄C₄₈H₃₀), in a periodic cell of 12.31 by 12.31 Å at 90° (1.52 nm²) that is 27.5 Å high.", "dft": "Plane-wave PAW DFT in our DFT code, with a cutoff of 510 eV (around which the plane waves fade out), a 2×2 mesh of k-points shifted from Γ by 0.5 and 0.5 of a step, Gaussian smearing of 0.02 eV and a dipole correction. Each gas is one molecule in a box, at the same cutoff. Structures were converged on r²SCAN+rVV10's own forces, to 0.03 eV/Å unless a doubt says otherwise, by our optimiser, in which a learned potential only chooses the next point. Each energy is then a single point with a search for lower electronic states, magnetic ones included. The values in HSE06-D3(BJ), rev-vdW-DF2 and RPBE are such single points on r²SCAN+rVV10's structures, and not those methods' own minima or saddles. RPBE has no dispersion term, so can put a state that dispersion binds, as it does a large adsorbed molecule, far too high.", "search": "Paths were searched with the potential PET-MAD (PET-MAD-S 1.6, learned from r²SCAN without spin), with D3(BJ) added. From 2 choices of reacting atoms it relaxed 100 poses with the bonds half made, tried to climb from 6 of them to saddles, and drove the bonds from 10 other starts, and found 9 paths, repeats included. 3 of the lowest paths were then tried in DFT. The record gives one that runs downhill from the gas if there is one, and otherwise the lowest, preferring those without side reactions. Each saddle has a negative curvature in DFT, and was followed down on both sides. A lower path, or another reaction altogether, may exist. Any barrier between the gas and the path's start wasn't searched for in DFT.", "zero_point_terms": "They are harmonic, from the vibrations of 13 atoms at and around the reacting bonds, with all the others held. Each is for r²SCAN+rVV10's own states, and needn't suit a method whose value is between others.", "warnings": "The optimiser's points go through the program's interface for dynamics, which can warn of a trajectory's energy whenever the search jumps to an unrelated structure. A real change of electronic state at a given structure shows against its single point, and is then listed as a doubt."}, "known_errors": ["This sort of step missed our check against measurements. Against 3 measured activation energies of hydrides' and HCl's sticking on Si(001) and Ge(001), with zero-point terms added and the lowest of our mechanisms for each, r²SCAN+rVV10 was off by 0.33 eV on average (98% of their mean size), and too low in each. On the same structures the error was 0.26 eV (77%) in HSE06-D3(BJ), 0.21 eV (62%) in rev-vdW-DF2, 0.19 eV (57%) in RPBE. An apparent activation energy of sticking is only a rough measure of the saddle's energy from the gas.", "In 94 random steps of this kind, a second search with two to four times the tries found a path more than 0.1 eV lower, or one with no barrier, in 6, where barriers averaged 1.0 eV. Six slower ones hadn't ended, and neither search can find a mechanism that wasn't among its routes.", "On our structures, mostly of non-metals, VASP's single points repeated 133 of r²SCAN+rVV10's barriers to 0.008 eV on average (1% of their mean size), and 159 reaction energies to 0.012 eV (1%). A finer k-mesh moved such values by under 0.01 eV on average (under 1%), and by 0.17 eV at most.", "Energies are electronic ones, extrapolated to no smearing, with no zero-point, thermal or entropy terms and no spin–orbit coupling. They hold for this slab and coverage, and the slab's size wasn't varied for this case."], "reacting_bonds": {"site_and_mechanism": "SiCl₃ goes to a surface Si atom and Cl to the other", "bonds_to_form": ["Si143–Si12", "Cl144–Si11"], "bonds_to_break": ["Si143–Cl144"]}, "outcome": "One saddle was found on the path.", "values": [{"quantity": "barrier", "definition": "The energy of the saddle less that of the path's start.", "eV": {"r²SCAN+rVV10": 0.17, "HSE06-D3(BJ)": 0.12, "rev-vdW-DF2": 0.17, "RPBE": 0.34}, "agreement": "The slab's 3 methods with dispersion span 0.05 eV, or 29% of r²SCAN+rVV10's value.", "zero_point_term_to_add_eV": {"r²SCAN+rVV10": 0.0}}, {"quantity": "saddle's energy from the gas", "definition": "The energy of the saddle less that of the reactants apart. It's negative where the saddle lies below the gas's level.", "eV": {"r²SCAN+rVV10": -0.25, "HSE06-D3(BJ)": -0.53, "rev-vdW-DF2": -0.23, "RPBE": 0.69}, "agreement": "The slab's 3 methods with dispersion agree on the sign, and span 0.30 eV, or 120% of r²SCAN+rVV10's value. RPBE, without dispersion, has the opposite sign to r²SCAN+rVV10.", "zero_point_term_to_add_eV": {"r²SCAN+rVV10": 0.02}}, {"quantity": "reverse barrier", "definition": "The energy of the saddle less that of the path's end.", "eV": {"r²SCAN+rVV10": 2.62, "HSE06-D3(BJ)": 2.79, "rev-vdW-DF2": 2.4, "RPBE": 2.16}, "agreement": "The slab's 3 methods with dispersion span 0.39 eV, or 15% of r²SCAN+rVV10's value.", "zero_point_term_to_add_eV": {"r²SCAN+rVV10": -0.04}}, {"quantity": "largest rise", "definition": "Each method's own largest rise from one state to a later one, between the reactants and the products, among the states that it calculated. In r²SCAN+rVV10 it's from the path's start to the saddle.", "eV": {"r²SCAN+rVV10": 0.17, "HSE06-D3(BJ)": 0.12, "rev-vdW-DF2": 0.17, "RPBE": 0.69}, "agreement": "The slab's 3 methods with dispersion span 0.05 eV, or 29% of r²SCAN+rVV10's value.", "zero_point_term_to_add_eV": {"r²SCAN+rVV10": 0.0}}, {"quantity": "adsorption energy", "definition": "The energy of the path's start less that of the reactants apart. It's negative where the gas binds, before it reacts. Only places near the reacting sites were searched.", "eV": {"r²SCAN+rVV10": -0.42, "HSE06-D3(BJ)": -0.65, "rev-vdW-DF2": -0.4, "RPBE": 0.35}, "agreement": "The slab's 3 methods with dispersion agree on the sign, and span 0.25 eV, or 60% of r²SCAN+rVV10's value. RPBE, without dispersion, has the opposite sign to r²SCAN+rVV10.", "zero_point_term_to_add_eV": {"r²SCAN+rVV10": 0.02}}, {"quantity": "reaction energy", "definition": "The energy of the path's end less that of the reactants apart. It's negative where the step releases energy. The product is the minimum in which this path ends, and may not be the lowest.", "eV": {"r²SCAN+rVV10": -2.87, "HSE06-D3(BJ)": -3.32, "rev-vdW-DF2": -2.63, "RPBE": -1.47}, "agreement": "The slab's 3 methods with dispersion agree on the sign, and span 0.69 eV, or 24% of r²SCAN+rVV10's value. RPBE, without dispersion, has the same sign as r²SCAN+rVV10.", "zero_point_term_to_add_eV": {"r²SCAN+rVV10": 0.06}}], "rate_constants": {"about": "log₁₀ of rates in s⁻¹ over one saddle at one site, by harmonic transition-state theory. Each takes its method's energies, and r²SCAN+rVV10's quantum vibrations of the atoms that the zero-point terms cover, with those under 50 cm⁻¹ raised to that. The spread is that of the methods with dispersion. It isn't the whole error, since tunnelling, other paths, anharmonic motion and the other atoms' entropy are left out. None is given where a barrier is too low for the theory, or from a molecule that the method binds by under 3kT. They haven't been checked against measurements, and aren't rates of growth or etching.", "tables": [{"of": "From the gas over the saddle. It's for a free site and an ideal gas at 1 Torr, and holds while adsorbed molecules mostly desorb again. None is given where they would mostly fill the site.", "rates": [{"celsius": 1100, "log10_per_second": {"r²SCAN+rVV10": 2.2, "HSE06-D3(BJ)": 3.2, "rev-vdW-DF2": 2.1, "RPBE": -1.2}, "spread_in_decades": 1.1}, {"celsius": 1350, "log10_per_second": {"r²SCAN+rVV10": 2.2, "HSE06-D3(BJ)": 3.1, "rev-vdW-DF2": 2.2, "RPBE": -0.7}, "spread_in_decades": 0.9}, {"celsius": 1600, "log10_per_second": {"r²SCAN+rVV10": 2.2, "HSE06-D3(BJ)": 3.0, "rev-vdW-DF2": 2.2, "RPBE": -0.3}, "spread_in_decades": 0.8}]}, {"of": "From the path's start over the saddle. The molecule can desorb instead, so this doesn't rank gases by how readily they react.", "rates": [{"celsius": 1100, "log10_per_second": {"r²SCAN+rVV10": 11.3, "HSE06-D3(BJ)": 11.5, "rev-vdW-DF2": 11.3, "RPBE": null}, "spread_in_decades": 0.2}, {"celsius": 1350, "log10_per_second": {"r²SCAN+rVV10": null, "HSE06-D3(BJ)": 11.6, "rev-vdW-DF2": null, "RPBE": null}}, {"celsius": 1600, "log10_per_second": {"r²SCAN+rVV10": null, "HSE06-D3(BJ)": 11.6, "rev-vdW-DF2": null, "RPBE": null}}]}, {"of": "Backwards from the path's end over the saddle.", "rates": [{"celsius": 1100, "log10_per_second": {"r²SCAN+rVV10": 3.9, "HSE06-D3(BJ)": 3.3, "rev-vdW-DF2": 4.7, "RPBE": 5.6}, "spread_in_decades": 1.4}, {"celsius": 1350, "log10_per_second": {"r²SCAN+rVV10": 5.4, "HSE06-D3(BJ)": 4.9, "rev-vdW-DF2": 6.1, "RPBE": 6.8}, "spread_in_decades": 1.2}, {"celsius": 1600, "log10_per_second": {"r²SCAN+rVV10": 6.5, "HSE06-D3(BJ)": 6.0, "rev-vdW-DF2": 7.1, "RPBE": 7.7}, "spread_in_decades": 1.1}]}]}, "notes": ["HSE06-D3(BJ)'s values are less sure, since the program warned of the surface before the step and the path's start (dispersion reference change)."], "states": {"about": "All of these are r²SCAN+rVV10's, unless a key names another method. An atom's number is its place in the cell, and a bonded neighbour is any atom within about 1.3 times the sum of the covalent radii, which at a saddle can be a mere contact. Energies count from the surface before the step, with any arriving gas far away. An imaginary wavenumber is from DFT's curvature along a direction that the optimiser's model gave, so its size is a lower limit. Bader's charges are left out where their basins were doubtful, and on a slab with covalent bonds between like atoms, where their signs can mislead. Löwdin's are on another scale, and are too positive by the electrons that their orbitals miss, as their mean shows. A slab's gap and edges are those of the whole thin slab at its k-points, surface states and underside included, so they aren't the material's own. Those points omit Γ, so they can overstate even the slab's gap, and serve only to compare states. Where a molecule has no bound empty level, its LUMO is a state of its box. The dipole is the whole cell's, and is positive where its positive end is on top.", "in_order": [{"state": "the surface before the step", "is": "a minimum", "bonded_neighbours_Å": {"Si11": "C23 1.99, C27 1.99, Si12 2.37", "Si12": "C24 1.83, C28 1.83, Si11 2.37"}, "loewdin_charges_e": {"Si11": 0.19, "Si12": 0.81, "mean of all atoms": 0.04}, "gap_eV": {"r²SCAN+rVV10": 1.06, "HSE06-D3(BJ)": 1.6}, "band_edges_from_the_vacuum_eV": {"r²SCAN+rVV10": {"highest_filled": -4.86, "lowest_empty": -3.8}, "HSE06-D3(BJ)": {"highest_filled": -5.11, "lowest_empty": -3.51}}, "dipole_e_Å": 0.04}, {"state": "the arriving gas", "is": "a molecule of SiCl₄", "lengths_Å": {"Si143–Cl144": 2.02}, "bonded_neighbours_Å": {"Si143": "Cl144 2.02, Cl145 2.02, Cl146 2.02, Cl147 2.02", "Cl144": "Si143 2.02"}, "loewdin_charges_e": {"Si143": 1.19, "Cl144": -0.2, "mean of all atoms": 0.08}, "homo_lumo_gap_eV": {"r²SCAN+rVV10": 7.08, "HSE06-D3(BJ)": 7.89}}, {"state": "the path's start", "is": "a minimum", "energy_eV": -0.42, "lengths_Å": {"Si143–Si12": 4.14, "Cl144–Si11": 2.84, "Si143–Cl144": 2.07}, "bonded_neighbours_Å": {"Si11": "C27 1.84, C23 1.84, Si12 2.37", "Si12": "C28 1.99, C24 1.99, Si11 2.37", "Si143": "Cl146 2.01, Cl147 2.01, Cl145 2.02, Cl144 2.07", "Cl144": "Si143 2.07"}, "loewdin_charges_e": {"Si11": 0.78, "Si12": 0.15, "Si143": 1.17, "Cl144": -0.14, "mean of all atoms": 0.04}, "gap_eV": {"r²SCAN+rVV10": 1.37, "HSE06-D3(BJ)": 1.9}, "dipole_e_Å": 0.31}, {"state": "the saddle", "is": "a saddle", "energy_eV": -0.25, "lengths_Å": {"Si143–Si12": 3.46, "Cl144–Si11": 2.33, "Si143–Cl144": 2.19}, "angles_deg": {"Cl144–Si143–Si12": 75, "Si143–Cl144–Si11": 108}, "imaginary_wavenumber_per_cm": 107, "bonded_neighbours_Å": {"Si11": "C27 1.84, C23 1.84, Cl144 2.33, Si12 2.34", "Si12": "C24 1.97, C28 1.97, Si11 2.34", "Si143": "Cl147 2.02, Cl146 2.02, Cl145 2.05, Cl144 2.19", "Cl144": "Si143 2.19, Si11 2.33"}, "loewdin_charges_e": {"Si11": 0.77, "Si12": 0.17, "Si143": 1.08, "Cl144": -0.04, "mean of all atoms": 0.04}, "gap_eV": {"r²SCAN+rVV10": 1.57, "HSE06-D3(BJ)": 2.06}, "dipole_e_Å": 0.18}, {"state": "the path's end", "is": "a minimum", "energy_eV": -2.87, "lengths_Å": {"Si143–Si12": 2.43, "Cl144–Si11": 2.06, "Si143–Cl144": 3.66}, "bonded_neighbours_Å": {"Si11": "C23 1.87, C27 1.87, Cl144 2.06, Si12 2.38", "Si12": "C28 1.90, C24 1.90, Si11 2.38, Si143 2.43", "Si143": "Cl147 2.05, Cl146 2.05, Cl145 2.06, Si12 2.43", "Cl144": "Si11 2.06"}, "loewdin_charges_e": {"Si11": 0.83, "Si12": 0.49, "Si143": 0.87, "Cl144": -0.22, "mean of all atoms": 0.04}, "gap_eV": {"r²SCAN+rVV10": 2.49, "HSE06-D3(BJ)": 3.04}, "dipole_e_Å": -0.18}]}, "structures": {"about": "Positions in Å of the reacting groups and the atoms that hold them, with the vacuum along +z. The slab is periodic in its plane, so two bonded atoms may be printed a cell apart. The minima and saddles are r²SCAN+rVV10's.", "the path's start": "Si11 6.75 6.16 13.57; Si12 9.08 6.16 13.99; C23 6.16 4.60 12.78; C24 9.22 4.60 12.75; C27 6.16 7.71 12.78; C28 9.22 7.71 12.75; Si143 7.17 6.15 17.66; Cl144 5.70 6.16 16.21; Cl145 6.17 6.15 19.42; Cl146 8.27 4.48 17.50; Cl147 8.27 7.82 17.50", "the saddle": "Si11 6.67 6.16 13.62; Si12 8.98 6.16 13.96; C23 6.16 4.60 12.78; C24 9.22 4.61 12.77; C27 6.16 7.71 12.78; C28 9.22 7.71 12.77; Si143 7.67 6.16 17.16; Cl144 5.93 6.16 15.83; Cl145 6.51 6.16 18.84; Cl146 8.68 4.41 17.28; Cl147 8.69 7.89 17.28", "the path's end": "Si11 6.52 6.15 13.77; Si12 8.90 6.16 13.85; C23 6.18 4.61 12.78; C24 9.23 4.61 12.80; C27 6.17 7.70 12.78; C28 9.23 7.70 12.80; Si143 9.23 6.21 16.25; Cl144 5.62 6.13 15.63; Cl145 8.20 7.83 16.98; Cl146 8.31 4.53 17.00; Cl147 11.02 6.29 17.26"}, "run_times": ["relaxations with the learned potential PET-MAD and D3(BJ) (142 atoms): 204 s on 8 vCPUs (AMD EPYC).", "search for the step's paths with the learned potential PET-MAD and D3(BJ) (147 atoms): 1,919 s on 16 vCPUs (AMD EPYC).", "r²SCAN+rVV10 relaxation in our DFT code, with the learned potential PET-MAD choosing the steps, 2 runs (142 to 147 atoms): 125 s each on 16 vCPUs (AMD EPYC).", "r²SCAN+rVV10 single point in our DFT code, with a search for lower electronic states, 5 runs (142 to 147 atoms): 144 to 792 s each on 16 vCPUs (AMD EPYC, Intel Xeon, Intel Xeon 6975P-C).", "r²SCAN+rVV10 relaxation of a molecule in our DFT code, with the learned potential PET-MAD choosing the steps (5 atoms): 13 s on 8 vCPUs (AMD EPYC).", "r²SCAN+rVV10 single point of a molecule in our DFT code, with a search for lower electronic states (5 atoms): 20 s on 8 vCPUs (AMD EPYC).", "r²SCAN+rVV10 search for saddles and their ends in our DFT code, with the learned potential PET-MAD choosing the steps (147 atoms): 885 s on 16 vCPUs (AMD EPYC).", "rev-vdW-DF2 single point of a molecule in our DFT code, with a search for lower electronic states (5 atoms): 12 s on 8 vCPUs (AMD EPYC).", "RPBE single point of a molecule in our DFT code, with a search for lower electronic states (5 atoms): 16 s on 8 vCPUs (Intel Xeon).", "HSE06-D3(BJ) single point of a molecule in our DFT code, with a search for lower electronic states (5 atoms): 14 s on 8 vCPUs (AMD EPYC).", "rev-vdW-DF2 single point in our DFT code, with a search for lower electronic states (142 atoms): 197 s on 16 vCPUs (Intel Xeon).", "RPBE single point in our DFT code, with a search for lower electronic states (142 atoms): 203 s on 16 vCPUs (Intel Xeon).", "HSE06-D3(BJ) single point in our DFT code, with a search for lower electronic states (142 atoms): 31 s on one H100.", "rev-vdW-DF2 single points on 3 structures in our DFT code, with a search for lower electronic states (147 atoms): 238 s on 16 vCPUs (AMD EPYC).", "RPBE single points on 3 structures in our DFT code, with a search for lower electronic states (147 atoms): 173 s on 16 vCPUs (AMD EPYC).", "HSE06-D3(BJ) single points on 3 structures in our DFT code, with a search for lower electronic states (147 atoms): 2,998 s on 16 vCPUs (AMD EPYC 9755).", "r²SCAN+rVV10 force constants by finite differences in our DFT code, 4 runs (142 to 147 atoms): 1,168 to 1,913 s each on 16 vCPUs (AMD EPYC, Intel Xeon).", "r²SCAN+rVV10 force constants by finite differences in our DFT code (5 atoms): 76 s on 8 vCPUs (AMD EPYC)."]}